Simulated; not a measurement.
{"property": "capture of carriers at a defect's level", "host": "monoclinic HfO₂", "formula": "HfO2", "space_group": "P2_1/c", "defect": "La on a site of Hf next to Mg on a site of Hf", "symbol": "La_Hf–Mg_Hf", "level": "(0/-1)", "method": "Every value is calculated by DFT, and not measured, in our plane-wave PAW DFT code. Each is under its method's name: the screened hybrid HSE06; DD-r²SCAN, which is r²SCAN with a share of 1/ε∞ = 0.22 of unscreened exact exchange; the middle-range hybrid HISS; or plain r²SCAN, whose gap is too narrow. The cell has 144 sites, on r²SCAN's lattice, with one mean-value k-point and smooth cutoffs centred on 510 eV (HSE06 and HISS) and 540 eV (DD-r²SCAN and r²SCAN). Each charge's start came from a search of many sites, shapes and spins in r²SCAN and HSE06, on an earlier build. HSE06 relaxed those starts. To find two states that a downhill path joins, one charge's structure is then given the other charge and relaxed. Each method relaxed both states at those spins, and followed each along the line through the minima, with closed shells kept unpolarised. Lower electronic states were searched for at both minima's structures, and not at the other points. The points take a looser SCF tolerance than the default, which moved a test's energy by under 0.2 meV. Where the carrier leaves its orbital on the defect, the difference of the two curves is extended as a straight line. Levels have Kumagai and Oba's correction (Phys. Rev. B 89, 195205), and count from that method's own band edges. The ions beyond the cell are added, as a second vibration that a point charge displaces, to the relaxation energies, Huang–Rhys factors, light, barriers and cross-sections. Cross-sections follow Alkauskas, Yan and Van de Walle (Phys. Rev. B 90, 075202), on each method's anharmonic curves. All take HSE06's electron–phonon coupling with the bands within 26 meV of the edge, uncorrected for the cell's charge, and a point charge's Sommerfeld factor at HSE06's harmonic mean mass. That analysis is by our own code. There is no spin–orbit coupling, dispersion term, vibrational entropy or narrowing of the gap by vibrations.", "lab_check": {"result": "This kind missed most of the marks that were set before it was compared with measurements. Only its levels passed. The figures are HSE06's, mostly for Si, Ge and GaN, and no gate oxide or silicon nitride was checked.", "levels": "Passed in HSE06 and DD-r²SCAN, and missed in the other two. 55 of 57 were found, and missed by 0.13 eV on average (10% of the gap), and by up to 0.67. DD-r²SCAN's missed by 0.13, HISS's by 0.18 and r²SCAN's by 0.28. Differences within a host missed by 0.14 eV, which is 90% of their mean size, though those over 0.2 eV had the right sign in 93% of pairs. The only three in oxides (Ga₂O₃ and ZnO) were all about 0.4 eV too shallow (34 to 71% of their depth). HSE06's gaps of GaN and AlN are 8% too narrow, and the other hybrids' 5 to 16% too wide. Oxides' gaps may be further off.", "relaxation_energies": "Missed. 20 were too large by 0.17 eV on average (53% of the measured mean), as an offset and not a factor, and the other hybrids' were larger still. In GaN about 0.07 eV of that comes from how the measured ones are defined. Changes within a host were good to 28%, and those over 0.1 eV had the right sign in 96% of pairs. Ten phonon energies were 37% too low, largely as they leave out the ions beyond the cell.", "light": "Missed. All 16 energies were too low, by 0.45 eV on average (17%; DD-r²SCAN's missed by 12% and HISS's by 11%) and by up to 1.3 in ZnO, though changes over 0.2 eV within a host all had the right sign. Ten widths in GaN were within 11% on average, but their order was unreliable.", "cross_sections": "Missed badly. 30 of 44 got a value. The 16 that release under three times their relaxation energy were off by a median factor of 10, and by up to 10⁵. The other 14 were off by a median factor of about 6,000, and by up to 10¹⁰ or more, nearly all too low, as were all 7 at attractive centres.", "barriers": "Missed. The cross-sections' own had a value for only 11, which missed by 0.02 eV on average, or as much as their size. Of the 16 classical barriers on the curves, 8 were under 0.1 eV, and the rest were 0.12 to 2.3 eV. So a high barrier or a small cross-section here doesn't show that the real capture is slow."}, "known_error": "A random sample, of 69 levels of 25 defects, was repeated in HSE06 in a cell about twice as large, at one k-point. In gaps over 2 eV the levels moved by 0.3% of the gap on average, the relaxation energies by 1.5% of their mean and the barriers by 5% of theirs. In narrower gaps those were 1.3%, 7% and 27%, the last mostly in a few cases. Cross-sections typically moved under twofold, but at worst by over 10⁵ (in Ge). By the later, fuller set of those repeats, about one in nine distances between the minima, and one in seven Huang–Rhys factors, moved by 10% or more. Searching 26 crossings in all coordinates changed their barriers by about 20% of their mean, and lowered 5 by over 0.1 eV. In a small cell, VASP's HSE06 repeated 172 sums of the two relaxation energies to 0.3% of their mean in the wider gaps, and to 0.5% in the narrower. In one more it ended in another electronic state, and was 55% higher. A barrier that rests on an extended curve is rough. Searching 61 defects again, with three times the random moves, found a lower state at 7 of their 183 stable charges (4%).", "definitions": "Q is the mass-weighted distance along the straight line from the higher charge's minimum (x = 0) to the lower's (x = 1). A charge's relaxation energy is its energy at the other's structure above its own minimum. Its phonon energy is from the cell's curvature along Q about that minimum, and its Huang–Rhys factor counts the phonons in its relaxation. A barrier on the curves is the least classical energy at which the two states meet, with the carrier at its band's edge. Tunnelling or a crossing off the line can make a real activation energy far lower, and a repulsive centre's field adds to it. Marcus's is (released − λ)²/4λ, for the mean relaxation energy λ, where the two are within twofold. A capture is inverted if it releases more than the final charge's relaxation energy. Light's energies are vertical ones, between the level and that band's edge. They're given where they lie in the gap and both charges keep the carrier on the defect, and don't show that it glows. A width is at half height, for a Gaussian. It takes one vibration along the line for all those in the cell, and so is narrower than they would give wherever soft and stiff ones both take part. A cross-section is for direct capture by many phonons alone, into one final structure, and is the coefficient over √(3kT/m), with the density-of-states mass. It leaves out capture through excited or hydrogen-like states, other vibrations, Auger capture and light, so a real one can be far larger. The carrier is taken to be in its band, though many oxides trap holes by themselves. A host's atom between the sites, with an empty site beside it, has sometimes just swung aside by about 1 Å, with its bonds whole. A small v is a vacancy.", "notes_with_values_in_HSE06_unless_they_name_another_method": ["In this host HSE06 traps a hole with no defect, about 0.11 eV from its band's edge. So a defect binds one only by as much as its level is deeper than that.", "Some of these results are doubtful; see the notes after them."], "band_gap_eV": {"HSE06": 5.72, "DD-r²SCAN": 6.58, "HISS": 6.58, "r²SCAN": 4.59}, "level_above_valence_band_eV": {"HSE06": 0.4, "DD-r²SCAN": 0.87, "HISS": 0.89}, "distance_between_the_minima_u½Å": {"HSE06": 3.34, "DD-r²SCAN": 3.58, "HISS": 3.75}, "longest_move_of_an_atom_Å": {"HSE06": 0.14, "DD-r²SCAN": 0.16, "HISS": 0.16}, "part_of_each_relaxation_energy_from_ions_beyond_the_cell_eV": 0.28, "states": [{"charge": 0, "net_spin_μB": 1, "structure_in_HSE06": "One O lies between the sites, with 1 O at 1.45 Å, 1 Mg at 2.00 Å, 2 Hf at 2.14 to 2.80 Å and 1 La at 2.69 Å. One La lies 0.49 Å from a 7-fold site of Hf, with 8 O at 2.21 to 2.94 Å. One Mg lies 0.41 Å from a 7-fold site of Hf, with 6 O at 1.97 to 2.34 Å. A 3-fold site of O is empty, 1.09 Å from the O, 1.62 Å from the La and 2.38 Å from the Mg.", "relaxation_is_a_rough_one_from_an_extended_curve_in": "HSE06, DD-r²SCAN and HISS", "relaxation_energy_eV": {"HSE06": 0.89, "DD-r²SCAN": 1.16, "HISS": 1.27}, "phonon_energy_meV": {"HSE06": 23, "DD-r²SCAN": 24, "HISS": 25}, "Huang_Rhys_factor": {"HSE06": 30.0, "DD-r²SCAN": 39.0, "HISS": 42.0}}, {"charge": -1, "net_spin_μB": 0, "structure_in_HSE06": "One O lies between the sites, with 1 O at 1.46 Å, 1 Mg at 2.00 Å, 2 Hf at 2.14 to 2.81 Å and 1 La at 2.73 Å. One La lies 0.42 Å from a 7-fold site of Hf, with 8 O at 2.21 to 3.05 Å. One Mg lies 0.41 Å from a 7-fold site of Hf, with 6 O at 1.97 to 2.34 Å. A 3-fold site of O is empty, 1.08 Å from the O, 1.68 Å from the La and 2.38 Å from the Mg.", "relaxation_energy_eV": {"HSE06": 1.21, "DD-r²SCAN": 1.35, "HISS": 1.46}, "phonon_energy_meV": {"HSE06": 27, "DD-r²SCAN": 27, "HISS": 27}, "Huang_Rhys_factor": {"HSE06": 38.0, "DD-r²SCAN": 42.0, "HISS": 46.0}}], "electron_capture": {"reaction": "La_Hf–Mg_Hf(0) + e⁻ → La_Hf–Mg_Hf(-1)", "centre": "neutral", "energy_released_eV": {"HSE06": 5.32, "DD-r²SCAN": 5.71, "HISS": 5.68}, "barrier_on_the_curves_eV": {"HSE06": "over 2.5", "DD-r²SCAN": "over 2.5", "HISS": "over 2.5"}, "Marcus's_barrier_eV": {"HSE06": "over 2.5", "DD-r²SCAN": "over 2.5", "HISS": "over 2.5"}, "emitted_light_eV": {"HSE06": 4.11, "DD-r²SCAN": 4.36, "HISS": 4.22}, "its_width_at_0_K_eV": {"HSE06": 0.53, "DD-r²SCAN": 0.54, "HISS": 0.55}, "doubts_on_the_cross_section": "In HSE06 the capture releases over three times its relaxation energy, where one vibration gives far too little, and other routes usually take over.", "direct_multiphonon_cross_section_at_300_K_cm²": {"HSE06": "under 1e-24", "DD-r²SCAN": "under 1e-24", "HISS": "under 1e-24"}, "in_HSE06": {"coupling_eV_per_u½Å": 0.0082, "coupling_taken_at": "La_Hf–Mg_Hf(0)", "Sommerfeld_factor_at_300_K": 1.0}}, "hole_capture": {"reaction": "La_Hf–Mg_Hf(-1) + h⁺ → La_Hf–Mg_Hf(0)", "centre": "attractive", "energy_released_eV": {"HSE06": 0.4, "DD-r²SCAN": 0.87, "HISS": 0.89}, "barrier_rests_on_an_extended_curve_in": "HSE06, DD-r²SCAN and HISS", "barrier_on_the_curves_eV": {"HSE06": 0.08, "DD-r²SCAN": 0.02, "HISS": 0.03}, "Marcus's_barrier_eV": {"HSE06": 0.1, "DD-r²SCAN": 0.03, "HISS": 0.04}, "absorbed_light_that_frees_the_carrier_eV": {"HSE06": 1.61, "DD-r²SCAN": 2.22, "HISS": 2.35}, "doubts_on_the_cross_section": "A value over 1.4e-14 cm² passes what s-wave scattering allows at 300 K, so it only shows that the capture is very fast.", "direct_multiphonon_cross_section_at_300_K_cm²": {"HSE06": 2.1e-13, "DD-r²SCAN": 1.8e-12, "HISS": 1.2e-12}, "its_range_among_the_hybrids_in_decades": 0.9, "in_HSE06": {"coupling_eV_per_u½Å": 0.073, "coupling_taken_at": "La_Hf–Mg_Hf(0)", "Sommerfeld_factor_at_300_K": 15.0, "coefficient_at_300_K_cm³_per_s": 1.4e-06, "cross_section_cm²": {"150 K": 1.7e-13, "450 K": 2.3e-13}, "its_activation_energy_near_300_K_eV": 0.01}}, "agreement_between_methods": {"the_level_lies": {"in the gap's lower half": "HSE06, DD-r²SCAN and HISS"}, "the_lower_barrier_on_the_curves_is": {"the hole's": "HSE06, DD-r²SCAN and HISS"}, "the_electron's_capture_is": {"inverted": "HSE06, DD-r²SCAN and HISS"}, "the_hole's_capture_is": {"not inverted": "HSE06, DD-r²SCAN and HISS"}, "range_of_λ_among_the_hybrids_as_percent_of_its_mean": 25}, "atoms_in_HSE06": {"orbital_that_takes_the_carrier": "By Löwdin's projections at x = 0.5 and one k-point, which can make like atoms differ, it has 48% on O15 (mostly p), 8% on O14 (mostly p), 8% on O13 (mostly p) and 7% on O17 (mostly p), and 82% on the half of the atoms that is furthest from the defect.", "bonds_and_near_distances_that_change_most_Å_from_0_to_-1": ["Hf2–O15 2.212 → 2.069", "Hf2–O12 2.076 → 2.196", "O15–Hf4 2.243 → 2.124", "O5–La1 2.939 → 3.051", "Hf3–O15 2.151 → 2.047", "O16–Hf3 2.179 → 2.265"], "columns": "atom | place at x = 0, in Å from the defect's middle | move to x = 1, in Å | moments at x = 0 and 1, in μB | Bader charges likewise", "nearest_atoms": ["O1 | 0.80 0.05 0.56 | 0.00 0.01 -0.01 | 0.00 0.00 | -0.77 -0.77", "La1 | -1.55 1.14 -0.16 | -0.06 0.02 0.04 | 0.00 0.00 | 2.21 2.21", "Mg1 | 0.96 -1.52 -0.67 | 0.00 0.01 -0.01 | 0.00 0.00 | 1.76 1.76", "O2 | 2.06 0.01 1.27 | 0.00 0.00 -0.01 | 0.00 0.00 | -0.77 -0.78", "O3 | -0.87 -2.22 -0.70 | 0.00 0.00 0.00 | 0.00 0.00 | -1.42 -1.42", "O4 | 2.10 -2.81 -1.68 | 0.00 0.01 0.00 | 0.00 0.00 | -1.45 -1.45", "O5 | 0.04 -0.33 -2.14 | 0.02 -0.02 -0.03 | 0.00 0.00 | -1.42 -1.42", "O6 | 1.67 -2.65 1.00 | 0.00 0.00 0.00 | 0.00 0.00 | -1.43 -1.44", "Hf1 | 0.56 1.06 2.43 | 0.00 -0.01 -0.01 | 0.00 0.00 | 2.72 2.72", "O7 | -0.70 3.09 -0.76 | 0.00 -0.01 0.01 | 0.00 0.00 | -1.35 -1.35", "O8 | -2.75 -0.20 -1.55 | 0.00 0.00 0.00 | 0.00 0.00 | -1.39 -1.39", "O9 | 2.61 -0.07 -1.48 | 0.00 0.01 0.00 | 0.00 0.00 | -1.42 -1.43", "O10 | -1.11 2.04 2.00 | 0.01 0.00 0.01 | 0.00 0.00 | -1.35 -1.35", "O11 | -3.06 -0.25 1.20 | -0.02 -0.01 0.01 | 0.00 0.00 | -1.40 -1.40", "O12 | -3.48 2.53 1.01 | -0.01 -0.01 0.01 | 0.00 0.00 | -1.39 -1.40", "Hf2 | -4.47 1.07 2.10 | -0.09 -0.09 0.05 | 0.00 0.00 | 2.77 2.77", "O13 | -6.29 2.00 1.93 | -0.01 0.05 -0.04 | 0.05 0.00 | -1.34 -1.37", "O14 | -6.17 0.32 5.43 | -0.01 0.01 0.07 | 0.06 0.00 | -1.34 -1.36", "O15 | -5.82 -0.50 2.88 | 0.07 -0.03 0.01 | 0.73 0.00 | -0.88 -1.37", "Hf3 | -7.60 -1.68 2.61 | 0.13 0.06 0.01 | 0.00 0.00 | 2.75 2.77", "O16 | -8.65 -2.67 0.98 | 0.02 0.02 -0.01 | 0.00 0.00 | -1.41 -1.41", "Hf4 | -4.99 -1.23 4.83 | -0.02 0.05 -0.05 | 0.00 0.00 | 2.77 2.77", "O17 | -6.28 -3.03 1.88 | -0.03 -0.10 0.01 | 0.06 0.00 | -1.34 -1.36"]}, "curves_in_HSE06": {"columns": "x | Q in u½Å | the cell's energy in eV above its own minimum, of La_Hf–Mg_Hf(0) | of La_Hf–Mg_Hf(-1). Brackets mark a point that the curve leaves out, as one charge's electrons are changing their state there or before it, and a dash one that wasn't obtained.", "points": ["-1.77 | -5.94 | 2.607 | 6.711", "-1.32 | -4.41 | 1.406 | 4.741", "-0.88 | -2.94 | 0.611 | 3.165", "-0.47 | -1.58 | 0.170 | 1.972", "0.00 | 0.00 | 0.000 | 0.931", "0.25 | 0.84 | 0.041 | 0.530", "0.50 | 1.67 | 0.144 | 0.239", "0.75 | 2.51 | (0.244) | 0.061", "1.00 | 3.34 | (0.277) | 0.000", "1.38 | 4.62 | (0.424) | 0.147", "1.77 | 5.91 | (0.864) | 0.611", "2.15 | 7.18 | (1.637) | 1.413", "2.54 | 8.48 | (2.807) | 2.615"]}, "host_crystal": {"primitive_cell_Å": ["5.1136 0.0000 -0.0068", "0.0000 5.1816 0.0000", "-0.8647 0.0000 5.2237"], "supercell_matrix": [[-1, 2, -1], [1, 2, 1], [2, -1, -1]], "nearest_image_Å": 12.4, "means_over_directions_in_r²SCAN": {"optical_permittivity": 4.55, "static_permittivity": 17.6, "mean_longitudinal_optical_phonon_meV": 83}, "masses_of_one_band_and_valley_in_HSE06": {"electron": {"density_of_states": 1.6, "harmonic_mean": 1.3}, "hole": {"density_of_states": 3.1, "harmonic_mean": 2.7}}}, "notes_on_the_results": {"notes_with_values_in_HSE06_unless_they_name_another_method": ["This La_Hf–Mg_Hf(0) lies 0.50 eV above the lowest that was found at that charge, and so is metastable. The level between the two charges' lowest states is at 0.90 eV from the valence band's edge.", "In DD-r²SCAN the carrier changes its orbital on the defect between the minima. The curves keep to one orbital, so barriers beyond that change are less sure.", "In r²SCAN a carrier spread over the cell on relaxing, so there are no values.", "With no defect, this host traps two holes in HSE06 as an O–O bond, and this level is little deeper than that, if at all. "]}, "run_times": ["HSE06 relaxation and search for lower electronic states in our DFT code, 4 runs (144 atoms): 32 to 59 s each on one H100.", "HSE06 in our DFT code: both charges' relaxations, the points of both curves, and the searches for lower electronic states (144 atoms): 278 s on one H100.", "HSE06 relaxation of the perfect supercell, and band edges in the primitive cell, in our DFT code (144 atoms): 19 s on one H200.", "HSE06 electron–phonon couplings with the band edges in our DFT code (144 atoms): 135 s on one H100.", "DD-r²SCAN in our DFT code: both charges' relaxations, the points of both curves, and the searches for lower electronic states (144 atoms): 343 s on one H100.", "DD-r²SCAN relaxation of the perfect supercell, and band edges in the primitive cell, in our DFT code (144 atoms): 17 s on one H200.", "HISS in our DFT code: both charges' relaxations, the points of both curves, and the searches for lower electronic states (144 atoms): 412 s on one H100.", "HISS relaxation of the perfect supercell, and band edges in the primitive cell, in our DFT code (144 atoms): 49 s on one H200.", "r²SCAN in our DFT code: both charges' relaxations, the points of both curves, and the searches for lower electronic states (144 atoms): 1,352 s on 32 vCPUs (AMD EPYC 9755).", "r²SCAN relaxation of the perfect supercell, and band edges in the primitive cell, in our DFT code (144 atoms): 20 s on 32 vCPUs (AMD EPYC)."]}